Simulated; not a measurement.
{"step": "SiCl2I2* → SiClI2* + Cl*", "face": "CoSi₂(110)", "about": "Part of a network of reactions for the thermal atomic layer deposition of CoSi2 on itself. The slab was cut from the crystal at rev-vdW-DF2's lattice (a = 5.349 Å), and is 7.6 Å thick, with its lowest 60% of atoms held and Co and Si outermost. In rev-vdW-DF2 its surface energy is 16% above that of the lowest face that was tried, (111), at chemical potentials midway between those of the film's equilibria with its two neighbouring solids. In rev-vdW-DF2's tests of this slab with Cl, CO and an adatom, a finer k-mesh than the energies' moved an energy of adsorption by up to 0.03 eV (1.8%), a wider cell (where the site was the same) by 0.02 eV (1.3%), and more held layers by 0.03 eV (1.8%), where the percentages are of those energies' mean size.", "method": "Plane-wave PAW DFT in our DFT code. rev-vdW-DF2 made the structures and vibrations, from starts that learned potentials proposed, and r²SCAN+rVV10, optB88-vdW and RPBE are single points on those structures. optB88-vdW is close kin to rev-vdW-DF2, so their agreement shows little, and RPBE has no dispersion, so it binds large fragments too weakly. A star marks what is adsorbed. Each fragment is alone in its cell on a clean face, where a film that grows is crowded and rough. Energies are electronic, with no zero-point energy unless they say so. The slab is Co30Si60, with its lowest 54 atoms held, in a cell of 1.21 nm² by 27.5 Å, with a dipole correction. Its k-mesh is 2×2 shifted for structures and 3×3 shifted for energies, which are extrapolated from a Gaussian smearing of 0.2 eV. Each energy had a search for lower electronic states. rev-vdW-DF2's also tested for a magnet, and the other methods have spin only where it found one. Wavenumbers are with the slab held still, so by the reduced mass the stretch of a bond to one of its atoms is too low, by up to about half where that atom is much the lighter. Reactants and products are each at their lowest found, and apart, from runs that aren't among those timed here. For a metal complex that any cycle doses, a whole silane, H2, O2, O3 and N2O, that is only among the forms in which it lands from the gas. Free molecules and solids were relaxed in rev-vdW-DF2 too, in cells and meshes of their own, and each method has one cutoff for them and the slab. Atoms count as bonded within 1.22 times the sum of their covalent radii plus 0.1 Å, and hollows of different stacking aren't told apart.", "search": "The learned potential PET-MAD began 18 scans and 40 guesses with the bonds half made, and refined the lowest, which it also tried at 24 other places. Another learned potential climbed from 32 copies of the lowest tops. DFT tried 2 of the lowest paths, and a lower one may exist. Moves between sites and conformers are taken to be faster than the step. One calculator jumped between all these structures, which is the likely cause of any warning on its trajectory's energy.", "known_errors": ["Against 15 barriers of small molecules on Ru, Rh, Ir and NiAl, derived from measurements (three are those of functionals that match molecular beams, one of them RPBE), the mean absolute error was 0.41 eV (46% of the mean size) in rev-vdW-DF2, 0.50 (55%) in r²SCAN+rVV10, 0.35 (39%) in optB88-vdW and 0.16 (18%) in RPBE. On average rev-vdW-DF2 put the 7 from the gas 0.56 eV (77%) too low, the 5 splittings on the surface 0.29 eV (31%) too low and the 3 recombinations 0.28 eV (22%) too high. In rev-vdW-DF2, 29 differences between them of over 0.2 eV (0.87 on average) were 58% off, and 86% had the right sign. So rev-vdW-DF2 missed our pass mark (0.2 eV and 25%, with differences under 50% off and 85% right in sign). RPBE met it. Trends between faces are barely tested. No measured case had a halogen, a precursor or a large ligand, or was on Mo or a silicide.", "A random 162 steps were searched again on PET-MAD alone, about three times as hard and from another seed. In rev-vdW-DF2 its top was over 0.1 eV lower (about 14% of a typical barrier) in 24, and that much higher in 11. Only 10 of the lower ones were converged saddles that lead to the products, and those were at most 0.5 eV lower.", "As a test of the program alone, VASP made r²SCAN+rVV10 single points on the same structures for 1099 steps of smaller fragments without spin. Its barriers differed from our DFT code's by a mean 0.004 eV (0.6% of their mean size), and by at most 0.03."], "outcome": "The top is a saddle that was converged on DFT's forces, with a negative curvature along its mode. DFT relaxations from its two sides gave the structures before and after it. Those could stop at 0.05 eV/Å, so either may be a shelf and no true minimum.", "top_above_the_reactants_eV": {"rev-vdW-DF2": 0.55, "r²SCAN+rVV10": 0.8, "optB88-vdW": 0.57, "RPBE": 0.78, "range": "0.25 eV, 37% of their mean size (0.25 eV without RPBE)"}, "top_above_the_free_molecule_eV": {"rev-vdW-DF2": -0.44, "r²SCAN+rVV10": -0.26, "optB88-vdW": -0.51, "RPBE": 0.86, "range": "1.37 eV, 265% of their mean size (0.25 eV without RPBE)", "signs": "differ, but only by RPBE's"}, "reaction_energy_eV": {"rev-vdW-DF2": -1.14, "r²SCAN+rVV10": -1.3, "optB88-vdW": -1.04, "RPBE": -0.8, "range": "0.50 eV, 47% of their mean size (0.26 eV without RPBE)", "signs": "agree"}, "rates": {"about": "By transition-state theory, at kT/h over the highest in free energy of the top and the two sides, with no tunnelling, diffusion or count of equivalent paths. Where two fragments meet, a constant is per site, and is to be multiplied by both coverages. The adsorbate's atoms vibrate harmonically on a rigid slab, with imaginary modes and those under 50 cm⁻¹ raised to that, which understates the entropy of what is loosely bound.", "°C": [200, 300, 400], "forward": {"rev-vdW-DF2_zero_point_change_to_the_top_eV": -0.05, "rev-vdW-DF2_prefactor_over_the_top_at_300_°C_per_s": "2.3e+13", "log10_rate_constant_per_s": {"rev-vdW-DF2": [7.9, 8.9, 9.6], "r²SCAN+rVV10": [5.2, 6.7, 7.7], "optB88-vdW": [7.7, 8.8, 9.5], "RPBE": [5.5, 6.9, 7.9], "range": [2.7, 2.2, 1.9], "range_without_RPBE": [2.7, 2.2, 1.9]}}, "backward": {"rev-vdW-DF2_zero_point_change_to_the_top_eV": -0.03, "rev-vdW-DF2_prefactor_over_the_top_at_300_°C_per_s": "2.5e+13", "log10_rate_constant_per_s": {"rev-vdW-DF2": [-4.4, -1.3, 0.9], "r²SCAN+rVV10": [-8.8, -4.9, -2.1], "optB88-vdW": [-3.5, -0.5, 1.6], "RPBE": [-3.2, -0.3, 1.8], "range": [5.6, 4.6, 3.9], "range_without_RPBE": [5.3, 4.4, 3.7]}}, "from_the_gas": {"about": "Of an ideal gas that is trapped at every collision, and then either leaves or takes this step, on 15 sites a nm².", "collisions_per_site_and_s_at_10_Pa": [4300.0, 3900.0, 3600.0], "log10_chance_per_collision": {"rev-vdW-DF2": [-0.1, -0.3, -0.6], "r²SCAN+rVV10": [-1.4, -1.7, -1.8], "optB88-vdW": [0.0, -0.1, -0.3], "RPBE": [-13.3, -11.5, -10.2], "range": [13.3, 11.4, 9.9], "range_without_RPBE": [1.4, 1.6, 1.5]}}}, "in_rev-vdW-DF2": {"apart": {"SiCl2I2*": "I to 1 Co (×2)", "Cl*": "Cl to 1 Co and 1 Si", "SiClI2*": "Si to 1 Co and 1 Si; I to 1 Si; I to 1 Co"}, "along_the_path": {"before": {"eV_against_the_top_on_the_structures_mesh": -0.53, "parting_Cl1–Si2_Å": 2.04, "bonded": "I to 1 Co (×2)"}, "top": {"eV_against_the_top_on_the_structures_mesh": 0.0, "parting_Cl1–Si2_Å": 2.43, "bonded": "Cl to 1 Si; I to 1 Co (×2)"}, "after": {"eV_against_the_top_on_the_structures_mesh": -0.49, "parting_Cl1–Si2_Å": 3.34, "bonded": "Cl to 2 Si; I to 1 Co (×2)"}}, "at_the_top": {"bonds_to_the_slab_Å": {"Cl1–Si(s)": [2.53], "I4–Co(s)": [2.63], "I5–Co(s)": [2.64]}, "own_bonds_Å": {"Cl1–Si2": 2.43, "Si2–Cl3": 2.1, "Si2–I4": 2.63, "Si2–I5": 2.63}, "bader_charge_e": -0.39, "bader_charges_e": {"Cl1": -0.57, "Si2": 1.34, "Cl3": -0.7, "I4": -0.23, "I5": -0.23}, "work_function_eV": {"clean": 5.09, "with_it": 4.96}, "d_band_centre_of_the_bonded_atoms_when_clean_eV": -1.17, "largest_move_of_a_slab_atom_Å": 0.16, "wavenumbers_cm-1": "176i 28 30 35 40 57 65 72 83 94 101 116 258 282 475", "structure_Å": "Cl1 0.00 0.00 2.17; Si2 -1.87 -0.66 3.58; Cl3 -2.01 -0.72 5.68; I4 -3.85 0.84 2.71; I5 -2.47 -3.07 2.71; Si(s) 1.10 0.38 -0.07; Co(s) -3.49 0.76 0.10; Co(s) -2.22 -2.79 0.10"}}, "notes": ["SiCl2I2* is taken as it lands from the gas, with no full bond from its Si to the slab. A form with one may be much lower, and may be the one in which it lands on another face."], "run_times": ["a search for a fragment's poses with the learned potential PET-MAD (95 atoms): 625 s on 16 vCPUs (AMD EPYC).", "a search for a step's saddles with the learned potential PET-MAD (95 atoms): 2,860 s on 16 vCPUs (Intel Xeon).", "rev-vdW-DF2 search for a saddle and its ends in our DFT code, with the learned potential PET-MAD choosing the steps (95 atoms): 1,866 s on 16 vCPUs (Intel Xeon).", "rev-vdW-DF2 relaxation of a slab in our DFT code (90 atoms): 25 s on 16 vCPUs (AMD EPYC).", "rev-vdW-DF2 single point on a slab in our DFT code, with a search for lower electronic states, 3 runs (90 to 95 atoms): 54 to 509 s each on 16 vCPUs (AMD EPYC, Intel Xeon).", "r²SCAN+rVV10 single point on a slab in our DFT code, with a search for lower electronic states, 2 runs (90 to 95 atoms): 262 to 436 s each on 16 vCPUs (Intel Xeon).", "optB88-vdW single point on a slab in our DFT code, with a search for lower electronic states, 2 runs (90 to 95 atoms): 49 to 86 s each on 16 vCPUs (AMD EPYC).", "RPBE single point on a slab in our DFT code, with a search for lower electronic states, 2 runs (90 to 95 atoms): 65 to 89 s each on 16 vCPUs (AMD EPYC, Intel Xeon).", "searches for saddles and their ends with a learned potential, and not DFT (95 atoms): 12 s on one shared H100.", "rev-vdW-DF2 force constants of an adsorbate by finite differences in our DFT code (95 atoms): 525 s on 16 vCPUs (AMD EPYC)."]}